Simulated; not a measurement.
{"series": "surface segregation, as the dopant changes (its sublattice: C sites; crystal: 4H-SiC; face: (000-1); cover: H)", "what_changes": "the dopant", "about": "These values are gathered from the members' own records, and the series may have further members that aren't given here. A pair of members is compared in the methods that have both. The methods disagree on it if two put it in opposite orders, each by more than any stated margin, and it's otherwise too close to tell if one is within that margin. Signs are counted likewise. A percentage is null where the mean size is within the margin. Agreement between methods doesn't show that they're right.", "quantities": [{"quantity": "the segregation energy from a deep layer to the lowest site in the outermost layer of the atoms that it replaces, with any cover left in place, in eV", "methods_and_checks": ["Plane-wave PAW DFT on slabs in the DFT code, with no zero-point terms. The structures were relaxed with r²SCAN+rVV10, and any other method is a single point on those. This sort of step missed our check against measurements. Against 6 measured segregation enthalpies on Si(001) and Ge(001), r²SCAN+rVV10 was off by 0.29 eV on average (53% of their mean size), and too low in 4. On the same structures the error was 0.30 eV (53%) in HSE06-D3(BJ), 0.26 eV (47%) in rev-vdW-DF2, 0.28 eV (51%) in RPBE. Of 9 differences over 0.3 eV between those cases, r²SCAN+rVV10 had the right sign in 8, and was off by 0.39 eV (72%) on average. The references are all one laboratory's, from growth that may not have reached equilibrium, and no compound was checked. RPBE has no dispersion term, so can put a state that dispersion binds, as it does a large adsorbed molecule, far too high. The methods' agreement is therefore also counted without it. "], "members": [{"member": "B", "r²SCAN+rVV10": -0.32, "HSE06-D3(BJ)": -0.36, "rev-vdW-DF2": -0.24, "RPBE": -0.2}, {"member": "N", "note": "Its own record lists a doubt. The program warned of one of its states in HSE06-D3(BJ), rev-vdW-DF2 and RPBE.", "r²SCAN+rVV10": 0.66, "HSE06-D3(BJ)": 0.64, "rev-vdW-DF2": 0.6, "RPBE": 0.62}], "agreement": {"margin": 0.03, "all methods but RPBE": {"on_each_member's_sign": {"agree": 2, "disagree": 0}, "on_each_pair's_order": {"agree": 1, "disagree": 0}}, "all methods": {"on_each_member's_sign": {"agree": 2, "disagree": 0}, "on_each_pair's_order": {"agree": 1, "disagree": 0}}, "HSE06-D3(BJ) against r²SCAN+rVV10": {"on_each_member's_sign": {"agree": 2, "disagree": 0}, "on_each_pair's_order": {"agree": 1, "disagree": 0}, "mean_difference": -0.03, "mean_absolute_difference_as_percent_of_the_mean_size": 6.1, "mean_absolute_difference_in_changes_between_members_as_percent_of_their_mean_size": 2.0}, "rev-vdW-DF2 against r²SCAN+rVV10": {"on_each_member's_sign": {"agree": 2, "disagree": 0}, "on_each_pair's_order": {"agree": 1, "disagree": 0}, "mean_difference": 0.01, "mean_absolute_difference_as_percent_of_the_mean_size": 14.3, "mean_absolute_difference_in_changes_between_members_as_percent_of_their_mean_size": 14.3}, "RPBE against r²SCAN+rVV10": {"on_each_member's_sign": {"agree": 2, "disagree": 0}, "on_each_pair's_order": {"agree": 1, "disagree": 0}, "mean_difference": 0.04, "mean_absolute_difference_as_percent_of_the_mean_size": 16.3, "mean_absolute_difference_in_changes_between_members_as_percent_of_their_mean_size": 16.3}}}, {"quantity": "the segregation energy from a deep layer to the lowest site in the second outermost layer of the atoms that it replaces, with any cover left in place, in eV", "methods_and_checks": ["Plane-wave PAW DFT on slabs in the DFT code, with no zero-point terms. The structures were relaxed with r²SCAN+rVV10, and any other method is a single point on those. This sort of step missed our check against measurements. Against 6 measured segregation enthalpies on Si(001) and Ge(001), r²SCAN+rVV10 was off by 0.29 eV on average (53% of their mean size), and too low in 4. On the same structures the error was 0.30 eV (53%) in HSE06-D3(BJ), 0.26 eV (47%) in rev-vdW-DF2, 0.28 eV (51%) in RPBE. Of 9 differences over 0.3 eV between those cases, r²SCAN+rVV10 had the right sign in 8, and was off by 0.39 eV (72%) on average. The references are all one laboratory's, from growth that may not have reached equilibrium, and no compound was checked. RPBE has no dispersion term, so can put a state that dispersion binds, as it does a large adsorbed molecule, far too high. The methods' agreement is therefore also counted without it. "], "members": [{"member": "B", "r²SCAN+rVV10": -0.03, "HSE06-D3(BJ)": -0.06, "rev-vdW-DF2": -0.02, "RPBE": -0.02}, {"member": "N", "note": "Its own record lists a doubt.", "r²SCAN+rVV10": 0.12, "HSE06-D3(BJ)": 0.1, "rev-vdW-DF2": 0.12, "RPBE": 0.12}], "agreement": {"margin": 0.03, "all methods but RPBE": {"on_each_member's_sign": {"agree": 1, "disagree": 0, "too_close_to_tell": 1}, "on_each_pair's_order": {"agree": 1, "disagree": 0}}, "all methods": {"on_each_member's_sign": {"agree": 1, "disagree": 0, "too_close_to_tell": 1}, "on_each_pair's_order": {"agree": 1, "disagree": 0}}, "HSE06-D3(BJ) against r²SCAN+rVV10": {"on_each_member's_sign": {"agree": 1, "disagree": 0, "too_close_to_tell": 1}, "on_each_pair's_order": {"agree": 1, "disagree": 0}, "mean_difference": -0.025, "mean_absolute_difference_as_percent_of_the_mean_size": 33.3, "mean_absolute_difference_in_changes_between_members_as_percent_of_their_mean_size": 6.7}, "rev-vdW-DF2 against r²SCAN+rVV10": {"on_each_member's_sign": {"agree": 1, "disagree": 0, "too_close_to_tell": 1}, "on_each_pair's_order": {"agree": 1, "disagree": 0}, "mean_difference": 0.005, "mean_absolute_difference_as_percent_of_the_mean_size": 6.7, "mean_absolute_difference_in_changes_between_members_as_percent_of_their_mean_size": 6.7}, "RPBE against r²SCAN+rVV10": {"on_each_member's_sign": {"agree": 1, "disagree": 0, "too_close_to_tell": 1}, "on_each_pair's_order": {"agree": 1, "disagree": 0}, "mean_difference": 0.005, "mean_absolute_difference_as_percent_of_the_mean_size": 6.7, "mean_absolute_difference_in_changes_between_members_as_percent_of_their_mean_size": 6.7}}}, {"quantity": "the segregation energy from a deep layer to a bare top site, whose covering atom goes to the gas as half a molecule, in eV", "methods_and_checks": ["Plane-wave PAW DFT on slabs in the DFT code, with no zero-point terms. The structures were relaxed with r²SCAN+rVV10, and any other method is a single point on those. This sort of step missed our check against measurements. Against 6 measured segregation enthalpies on Si(001) and Ge(001), r²SCAN+rVV10 was off by 0.29 eV on average (53% of their mean size), and too low in 4. On the same structures the error was 0.30 eV (53%) in HSE06-D3(BJ), 0.26 eV (47%) in rev-vdW-DF2, 0.28 eV (51%) in RPBE. Of 9 differences over 0.3 eV between those cases, r²SCAN+rVV10 had the right sign in 8, and was off by 0.39 eV (72%) on average. The references are all one laboratory's, from growth that may not have reached equilibrium, and no compound was checked. RPBE has no dispersion term, so can put a state that dispersion binds, as it does a large adsorbed molecule, far too high. The methods' agreement is therefore also counted without it. "], "members": [{"member": "B", "r²SCAN+rVV10": 0.74, "HSE06-D3(BJ)": 0.56, "rev-vdW-DF2": 0.79, "RPBE": 0.8}, {"member": "N", "note": "Its own record lists a doubt.", "r²SCAN+rVV10": -1.54, "HSE06-D3(BJ)": -1.56, "rev-vdW-DF2": -1.39, "RPBE": -1.5}], "agreement": {"margin": 0.03, "all methods but RPBE": {"on_each_member's_sign": {"agree": 2, "disagree": 0}, "on_each_pair's_order": {"agree": 1, "disagree": 0}}, "all methods": {"on_each_member's_sign": {"agree": 2, "disagree": 0}, "on_each_pair's_order": {"agree": 1, "disagree": 0}}, "HSE06-D3(BJ) against r²SCAN+rVV10": {"on_each_member's_sign": {"agree": 2, "disagree": 0}, "on_each_pair's_order": {"agree": 1, "disagree": 0}, "mean_difference": -0.1, "mean_absolute_difference_as_percent_of_the_mean_size": 8.8, "mean_absolute_difference_in_changes_between_members_as_percent_of_their_mean_size": 7.0}, "rev-vdW-DF2 against r²SCAN+rVV10": {"on_each_member's_sign": {"agree": 2, "disagree": 0}, "on_each_pair's_order": {"agree": 1, "disagree": 0}, "mean_difference": 0.1, "mean_absolute_difference_as_percent_of_the_mean_size": 8.8, "mean_absolute_difference_in_changes_between_members_as_percent_of_their_mean_size": 4.4}, "RPBE against r²SCAN+rVV10": {"on_each_member's_sign": {"agree": 2, "disagree": 0}, "on_each_pair's_order": {"agree": 1, "disagree": 0}, "mean_difference": 0.05, "mean_absolute_difference_as_percent_of_the_mean_size": 4.4, "mean_absolute_difference_in_changes_between_members_as_percent_of_their_mean_size": 0.9}}}]}